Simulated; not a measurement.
{"formula": "Y3Au2Cd3", "space_group": "P-62m", "property": "electric field gradients and quadrupole couplings", "method": {"name": "r²SCAN", "program": "dft", "known_error": "These runs use's own PAW data, which differ from the ground state's."}, "notes": ["The gradients are for atoms at rest. Vzz is the tensor's principal value of largest size. A coupling is the size of eQVzz/h, for the isotope's tabulated quadrupole moment Q (Stone, IAEA, INDC(NDS)-0833, 2021).", "Spin–orbit coupling is left out, which can move the gradients at and beside Au. In our tests it moved some heavy elements' by next to nothing, and Bi's in Bi₂Se₃ by over half."], "caution": "Some of these results are doubtful; see the notes after them.", "structure": {"cell": {"a": 7.662, "c": 3.778}, "sites": [["Y", "3f", 0.4144, 0, 0], ["Au", "2d", "1/3", "2/3", 0.5], ["Cd", "3g", 0.7742, 0, 0.5]], "relaxed_in": "r²SCAN", "starting_structure": "a calculated one from the Alexandria database"}, "values": {"sites": {"Y": {"Vzz_1e21_V_per_m2": 5.88, "asymmetry": 0.59}, "Au": {"Vzz_1e21_V_per_m2": 16.0, "asymmetry": 0.0, "Vzz_axis": "along c", "isotope": "197Au", "quadrupole_coupling_size_MHz": 212, "highest_NQR_line_MHz": 106}, "Cd": {"Vzz_1e21_V_per_m2": 8.75, "asymmetry": 0.72}}}, "ground_state": {"method": "r²SCAN", "program": "dft", "energy_above_hull_meV_per_atom": 14, "magnetic_order": "none"}, "notes_on_the_results": {"notes": ["By Löwdin's projections in the DFT code, Au's d orbitals hold 9.59 electrons, and dxy + dx²−y² − (dxz + dyz)/2 − dz² is +0.01, with z along the axis of Vzz. These counts move charge from anions to cations, so they compare only between sites with like neighbours, and to about 0.03 electron. A positive imbalance makes Vzz more positive, but uneven p orbitals, which aren't counted, often outweigh it.", "The gradient at Au is less sure than the known error says. Those of linear gold(I) were 11 to 38% too small, and those of square-planar gold(III) up to 1.9 mm/s off, most of all where the measured one is near zero.", "At Y and Cd, a coarser mesh of k-points may change the gradient by up to a quarter, or by 0.04 × 10²¹ V/m² where it is small."]}, "run_times": {"this_property": ["r²SCAN single point with electric field gradients (8 atoms, 2,662 k-points): 2.8 min on 4 vCPUs (Intel Xeon).", "r²SCAN single point with electric field gradients on a coarser k-mesh as a check (8 atoms, 1,377 k-points): 75 s on 4 vCPUs (Intel Xeon).", "r²SCAN single point (8 atoms, 637 k-points): 33 s on 4 vCPUs (Intel Xeon).", "Together these used 18 vCPU-minutes."]}}